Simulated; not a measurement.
{"formula": "Ti2PtCu", "space_group": "P4/mmm", "property": "orbital make-up of the electronic states", "method": {"name": "r²SCAN, with Löwdin's projections of the states", "program": "our DFT code", "known_error": "In our tests on 61 crystals, our DFT code and VASP agreed within 0.05 eV on a centre and 1 point on a share nine times in ten, but another choice of orbitals often changes a share by 10 to 60% of itself, and typically moves a centre by 0.1 eV, or by 0.3 for an early metal's d and 0.7 for a metal's p."}, "notes": ["Our DFT code projects the states on free atoms' orbitals, made orthogonal by Löwdin's method, and our own script averages over energy, so counts and shares are approximate.", "A shell's centre is the mean energy of the middle 80% of its filled states, over all its element's atoms, and its marks are the means around their 10% and 90% points. Its count includes its share of the bonds, so a formally empty shell has one too.", "Energies are from the Fermi level, and states are counted down to −12 eV, or −17 for Ti 3d. A shell may have gaps between its marks, so its centre is a mean and needn't be a level. Weight in a distant band can pull a mark far out, and the centre too.", "Densities of states are of both spins, and are converged to about 5%, except beside narrow peaks and in dips. Those at the Fermi level are averaged over about 0.1 eV, so beside a steep edge they take in its tail.", "The rest of the states lies in shells that aren't named, such as most elements' outer s, or in no orbital, as between the atoms. Most metals' empty p shells aren't projected on, so their neighbours' counts and shares take in part of that weight.", "These states are calculated without spin–orbit coupling, which would split Pt 5d.", "The remaining notes are on the crystal's structure and ground state.", "r²SCAN can give a metal moments that are too large, or that the real one lacks, and can choose the wrong order."], "structure": {"cell": {"a": 3.933, "c": 3.826}, "sites": [["Ti", "2e", 0, 0.5, 0.5], ["Pt", "1a", 0, 0, 0], ["Cu", "1c", 0.5, 0.5, 0]], "relaxed_in": "r²SCAN", "starting_structure": "a calculated one from the Alexandria database"}, "values": {"filled_shells": {"Ti 3d": {"electrons_per_atom": 2.9, "centre_eV": -1.92, "lower_mark_eV": -5.0, "upper_mark_eV": -0.3}, "Pt 5d": {"electrons_per_atom": 8.9, "centre_eV": -4.21, "lower_mark_eV": -5.3, "upper_mark_eV": -2.4}, "Cu 3d": {"electrons_per_atom": 9.6, "centre_eV": -3.36, "lower_mark_eV": -4.6, "upper_mark_eV": -2.4}}, "states_at_the_fermi_level_per_eV_per_atom": 0.84, "mean_states_per_eV_per_atom_in_ranges_from_the_fermi_level": {"−1.5 to 0 eV": 0.82, "−0.3 to 0 eV": 0.8, "0 to 0.3 eV": 0.88, "0 to 1.5 eV": 0.93}, "shares_at_the_fermi_level_percent": {"Ti 3d": 67, "Pt 5d": 10, "Cu 3d": 6, "the rest": 17}, "states_at_the_fermi_level_per_eV_per_atom_of_its_element": {"Ti 3d": 1.12, "Pt 5d": 0.35, "Cu 3d": 0.2}}, "ground_state": {"method": "r²SCAN", "program": "our DFT code", "energy_above_hull_meV_per_atom": 61, "magnetic_order": "antiferromagnetic"}, "notes_on_the_results": {"notes": ["Within 1.5 eV of the Fermi level the density of states, per eV and atom and averaged over about 0.1 eV, is highest (1.05) at +1.40 eV. Within 1.5 eV of the Fermi level it is lowest (0.56) at the lower end of that range."]}, "run_times": {"this_property": ["Our DFT code, r²SCAN single point with density of states (8 atoms, 405 k-points, 2,601-point k-mesh for the density of states, spin-polarised): 17 s on 16 vCPUs (AMD EPYC)."]}}